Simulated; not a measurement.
{"material": "amorphous Fe₇₉W₁₃Ta₈", "nominal_atomic_percent": {"Fe": 79.0, "Ta": 8.0, "W": 13.0}, "how_its_cells_were_made": "The learned potential PET-OMat-S 1.0 cooled 4 melts of about 100 atoms (starting temperature 1900 to 2000 K) at 15 to 45 K/ps, with its pressure corrected to DFT's, to 45% of their starting temperature, and then to 300 K in a few ps. VASP, in r²SCAN at one k-point, with collinear spin from a ferromagnetic start, then relaxed each glass's atoms and volume at 0 K. So fast a quench leaves more disorder than a real glass has, and the composition may really crystallise or unmix.", "cell": "Number 2 of 4. One cell's values scatter about the glass's.", "atoms_in_the_cell": {"Fe": 79, "Ta": 8, "W": 13}, "structure": {"method": "A learned potential's quench, relaxed in r²SCAN by VASP.", "cubic_cell_side_angstrom": 10.895, "positions_angstrom": {"Fe": [[4.36, 4.85, 7.91], [2.53, 4.06, 6.53], [3.56, 9.18, 10.48], [3.45, 9.73, 7.77], [4.8, 9.76, 2.45], [9.51, 5.01, 0.85], [9.52, 0.06, 3.58], [9.21, 6.79, 2.46], [0.29, 4.88, 2.82], [1.63, 5.93, 4.76], [8.59, 5.82, 6.82], [6.35, 4.01, 3.6], [7.61, 10.16, 7.56], [3.88, 4.89, 4.51], [1.87, 3.39, 4.2], [8.25, 2.03, 3.11], [6.79, 4.31, 7.63], [4.19, 2.63, 4.02], [3.03, 0.64, 3.36], [7.87, 0.99, 0.57], [7.39, 10.38, 5.25], [6.22, 7.3, 10.42], [5.3, 2.16, 10.88], [5.21, 0.38, 7.03], [7.04, 5.71, 1.39], [10.18, 0.43, 10.68], [3.76, 5.48, 0.06], [8.69, 7.25, 0.15], [7.84, 7.98, 6.01], [9.95, 10.04, 8.28], [7.97, 9.74, 10.24], [10.26, 2.68, 1.53], [5.76, 4.63, 10.06], [1.23, 2.08, 10.57], [3.22, 9.61, 5.31], [7.93, 3.79, 5.43], [5.26, 6.29, 2.97], [1.02, 3.67, 8.54], [5.77, 10.33, 0.39], [8.73, 1.08, 8.88], [5.16, 3.21, 6.07], [2.29, 5.58, 8.85], [10.59, 4.27, 5.35], [0.05, 1.51, 8.42], [1.29, 8.19, 5.61], [4.06, 7.27, 9.07], [8.47, 8.68, 3.79], [3.75, 7.37, 4.51], [10.25, 7.89, 7.23], [8.87, 4.39, 3.22], [4.97, 4.2, 1.67], [9.88, 9.48, 5.56], [9.8, 3.14, 10.17], [5.13, 2.58, 8.47], [0.82, 2.29, 6.2], [6.13, 6.55, 8.09], [0.92, 10.8, 4.47], [0.07, 8.59, 3.37], [10.46, 8.54, 10.06], [4.37, 7.65, 1.16], [5.96, 8.43, 4.18], [3.21, 6.74, 6.71], [6.48, 0.64, 9.26], [7.49, 6.35, 3.99], [3.29, 3.37, 9.91], [8.05, 5.23, 9.67], [5.06, 10.87, 4.59], [10.7, 2.28, 3.83], [7.17, 1.89, 7.15], [7.38, 2.87, 9.52], [5.65, 9.23, 8.98], [7.17, 10.55, 2.82], [3.01, 1.25, 5.65], [2.06, 7.19, 10.76], [0.2, 6.99, 1.2], [6.64, 1.76, 4.78], [4.15, 0.46, 9.45], [1.19, 9.25, 0.74], [0.63, 5.82, 6.98]], "Ta": [[2.46, 9.0, 2.84], [8.21, 7.79, 8.63], [9.42, 3.59, 7.7], [1.55, 8.06, 8.38], [9.42, 1.09, 6.05], [2.69, 2.97, 1.77], [9.5, 9.41, 1.47], [2.59, 5.92, 2.35]], "W": [[3.27, 0.48, 0.87], [10.5, 5.99, 9.38], [0.8, 0.52, 1.94], [1.11, 10.53, 6.89], [1.52, 10.62, 9.62], [6.93, 8.17, 1.85], [5.44, 8.6, 6.58], [2.63, 1.69, 8.03], [7.49, 3.38, 1.07], [1.09, 4.59, 0.17], [5.58, 1.52, 2.32], [9.99, 6.72, 4.87], [5.83, 5.93, 5.7]]}}, "density": {"method": "The volume that VASP's r²SCAN gave after the learned potential's quench.", "known_error": "Against 31 measured amorphous metals it was 3% high on average, and its root-mean-square error in a change was 9%.", "g_per_cm3": 10.6}}